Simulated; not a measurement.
{"formula": "Mg2Rh3Ga", "space_group": "Cmmm", "property": "electric field gradients and quadrupole couplings", "method": {"name": "r²SCAN", "program": "dft", "known_error": "In our tests on 74 crystals, 83 quadrupole couplings of various elements lay typically 10% from the measured ones, and within 25% four times in five, though small ones can be far off."}, "notes": ["The gradients are for atoms at rest. Vzz is the tensor's principal value of largest size. A coupling is the size of eQVzz/h, for the isotope's tabulated quadrupole moment Q (Stone, IAEA, INDC(NDS)-0833, 2021). A site's number counts its element's sites in the structure's order."], "caution": "Some of these results are doubtful; see the notes after them.", "values": {"sites": {"Mg": {"Vzz_1e21_V_per_m2": 0.2, "asymmetry": 0.0, "isotope": "25Mg", "quadrupole_coupling_size_MHz": 0.942, "highest_NQR_line_MHz": 0.283}, "Rh1": {"Vzz_1e21_V_per_m2": -1.9, "asymmetry": 1.0}, "Rh2": {"Vzz_1e21_V_per_m2": -0.71, "asymmetry": 0.92}, "Ga": {"Vzz_1e21_V_per_m2": -2.39, "asymmetry": 0.68, "Vzz_axis": "along b", "isotope": "69Ga", "quadrupole_coupling_size_MHz": 9.89, "highest_NQR_line_MHz": 5.31}}}, "structure": {"cell": {"a": 4.315, "b": 12.936, "c": 3.053}, "sites": [["Mg", "4i", 0, 0.3309, 0], ["Rh", "2c", 0.5, 0, 0.5], ["Rh", "4j", 0, 0.1592, 0.5], ["Ga", "2a", 0, 0, 0]], "relaxed_in": "r²SCAN", "starting_structure": "a calculated one from the Alexandria database"}, "ground_state": {"method": "r²SCAN", "program": "dft", "energy_above_hull_meV_per_atom": 6, "magnetic_order": "none"}, "notes_on_the_results": {"notes": ["By Löwdin's projections, Ga's p orbital along the axis of Vzz holds 0.87 electrons, and the two across it 0.79 each on average. These counts move charge from anions to cations, so they compare only between sites with like neighbours, and to about 0.03 electron. In our tests an imbalance of under 0.2 electron followed the gradient poorly.", "At Mg, Rh1 and Rh2, a coarser mesh of k-points may change the gradient by up to a quarter, or by 0.04 × 10²¹ V/m² where it is small.", "Where the asymmetry is near 1, Vzz's sign and axis say little.", "The remaining notes are on the crystal's structure and ground state.", "The crystal lies 6 meV per atom above another structure of this formula, one built by analogy with a form of Mg₂Rh₃Sn, in space group P-3m1."]}, "run_times": {"this_property": ["r²SCAN single point with electric field gradients (6 atoms, 4,800 k-points): 17 s on 16 vCPUs (AMD EPYC).", "r²SCAN single point with electric field gradients (6 atoms, 2,176 k-points): 27 s on 4 vCPUs (AMD EPYC).", "r²SCAN single point (6 atoms, 1,080 k-points): 19 s on 4 vCPUs (AMD EPYC).", "Together these used 7.6 vCPU-minutes."]}}